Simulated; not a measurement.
{"formula": "GeTa2O6", "space_group": "Cc", "property": "point defect", "of": {"defect": "Cl on O's site", "site": ["O", "4a", 0.4235, 0.4244, 0.0804]}, "method": {"name": "r²SCAN supercell at one k-point, searched from several starting structures in PBEsol, relaxed in VASP, given its energies by single points in our DFT code, corrected for its size, and set against HSE06's band edges", "program": "VASP 6.6.1 for the supercells' structures, with our DFT code for their energies, our DFT code for the band edges and the permittivity, and pydefect 0.10.1 for the correction", "known_error": "Twenty donors' levels were 0.15 eV from measured ones on average, but the seven deeper than 0.1 eV were 0.4 off and the worst 1.4; formation energies were 0.5 eV off for Schottky and Frenkel pairs, nearly all in halides, and a like calculation of neutral oxygen vacancies was 0.8 eV off. All those tests but the oxygen vacancies' had VASP's energies for the supercells, and not our DFT code's. The cells weren't relaxed again in our DFT code, which would usually change the energies only slightly. A capture's relaxation and emission peak are more sensitive to that."}, "notes": ["The remaining notes are on the crystal's structure and ground state.", "The gap in r²SCAN is typically 20 to 30% too narrow, by our tests."], "caution": "Some of these results are doubtful; see the notes after them.", "structure": {"cell": {"a": 16.9, "b": 4.856, "c": 5.547, "beta": 90.03}, "sites": [["Ge", "4a", 0, 0.1912, 0], ["Ta", "4a", 0.1637, 0.2474, 0.3718], ["Ta", "4a", 0.3268, 0.2544, 0.0341], ["O", "4a", 0.0618, 0.0775, 0.2991], ["O", "4a", 0.1348, 0.4578, 0.6354], ["O", "4a", 0.2103, 0.0627, 0.0495], ["O", "4a", 0.2738, 0.436, 0.3448], ["O", "4a", 0.3502, 0.044, 0.7607], ["O", "4a", 0.4235, 0.4244, 0.0804]], "relaxed_in": "r²SCAN", "starting_structure": "a guess, made by putting other elements into another crystal's structure, and relaxing or resizing it with learned potentials"}, "values": {"host_band_gap_eV": 3.3, "stable_charges": [1, 0, -1], "transition_levels": [{"charges": "+1/0", "above_valence_band_eV": 2.72, "below_conduction_band_eV": 0.58, "kind": "electron localised at the defect"}, {"charges": "0/-1", "above_valence_band_eV": 2.86, "below_conduction_band_eV": 0.44}], "formation_energy_with_fermi_level_at_valence_band_top_eV": {"+1": -0.1, "0": 2.62, "-1": 5.48}, "formation_energy_with_fermi_level_in_mid_gap_eV": 1.55, "growth_for_these_energies": {"favours_the_defect": "most", "chemical_potentials_from_elements_at_0_K_eV": {"Cl": -1.37, "O": -2.73}, "in_equilibrium_with": ["the phases into which the crystal would decompose, in its place", "elemental Ge", "solid GeO₂ from the Materials Project", "solid GeCl₄ from the Materials Project"]}, "unpaired_electrons": {"+1": 0, "0": 1, "-1": 0}, "capture_of_a_carrier": {"charge_before": 0, "captures": "hole", "zero_phonon_line_eV": 2.72, "relaxation_energy_eV": 0.87, "mean_phonon_energy_meV": 74, "huang_rhys_factor": 11.8, "classical_barrier_to_nonradiative_capture_eV": 0.99, "emission_peak_if_radiative_eV": 1.85, "emission_width_at_300_K_eV": 0.63}}, "ground_state": {"method": "r²SCAN", "program": "our DFT code", "energy_above_hull_meV_per_atom": 18, "magnetic_order": "none"}, "notes_on_the_results": {"notes": ["Charges from +1 to −1 were calculated, in a supercell of 72 atoms whose images lie 10.4 Å apart. There, at one mean-value k-point, away from Γ, VASP relaxed 13 defect structures with PBEsol, and then, with r²SCAN, the best at each charge that the defect held. A relaxation stops, often at its first step in the second functional, once it is predicted to gain under 4 meV more in the first or 8 meV in the second, and that gain is counted. One that runs out of steps may have up to 50 meV left. The size correction (after Kumagai and Oba) uses a static permittivity of 20 to 45 by axis. Of three sites it is on the one that is lowest at a charge of +1, by 0.29 and 0.77 eV in PBEsol. Its other charges were started only there, and on another site its levels may differ. Of the six sites that O has, only three were calculated.", "Aligned by the mean electrostatic potential, HSE06's valence-band top lies 0.33 eV below r²SCAN's, and its conduction-band bottom 0.34 eV above r²SCAN's, whose gap is 2.63 eV with the supercell's settings. These values leave out spin–orbit coupling, which narrows the ground state's gap by 0.05 eV. Unless it is said below, a deep level stays put while those edges move, so its depth changes by that edge's shift.", "The formation energies and levels are from single points in our DFT code with r²SCAN, at the same k-point, on the structures that VASP relaxed: the perfect cell's and the defect's at charges of +1, 0 and −1, and also as the trapped electron distorts it. The elements' energies are our DFT code's too, as the chemical potentials are. The structures, the spins, the orbitals that decide which states count and the relaxation that follows a capture are VASP's. So are r²SCAN's own gap and band edges above, and the energy by which the perfect crystal traps a carrier, which therefore compares only roughly with the energies here.", "At the level (+1/0) the electron is localised on a single Ta (one with 1 Cl and 5 O neighbours). Its energy is taken from the orbital that it fills, in the distorted cell with that orbital empty, since r²SCAN would spread it out, and moves with the conduction-band bottom from r²SCAN to HSE06.", "At a charge of +1, it has 1 Ta at 2.33 Å, 2 Ge at 2.48 to 2.67 Å and 3 O at 2.71 to 2.82 Å, where O had 1 Ta at 1.85 Å, 2 Ge at 1.88 to 2.72 Å and 3 O at 2.74 to 2.81 Å, and lies 0.3 Å off the site. At a charge of −1, it has 1 Ta at 2.39 Å, 2 Ge at 2.41 to 2.67 Å and 5 O at 2.74 to 2.88 Å, where O had 1 Ta at 1.85 Å, 2 Ge at 1.88 to 2.72 Å and 5 O at 2.74 to 2.87 Å, and lies 0.3 Å off the site. At a charge of 0 the defect has the localised electron. 49% of its orbital is on one Ta, with 17% on another Ta nearby. The first Ta's 5 bonds to O, of 1.85 to 2.15 Å, change by between −0.01 and +0.09 Å, and its bond to Cl, of 2.33 Å, lengthens by 0.03 Å.", "These energies put the crystal 18 meV per atom above its competing phases of other formulas, which is within the functional's error, so it is taken as level with them, which narrows the chemical potentials' range or fixes them.", "At a charge of 0 the defect can capture a hole from the valence-band top, which frees 2.72 eV. The atoms then move, by 3.0 amu^½ Å in mass-weighted distance, and give 0.87 eV to phonons, so the emission peaks at 1.85 eV. Of that relaxation, 0.29 eV is the correction for the cell's size, mostly for the ions' polarisation beyond it. The motion and its forces are only those within the cell. By the forces that set off that motion, the phonons' mean energy is 74 meV, and so the Huang–Rhys factor is 12. That makes the band 0.59 eV wide at half its height in the cold, and 0.63 eV at 300 K. The two states' parabolas cross 0.99 eV up, which is the classical barrier to capture without light. Any error in HSE06's gap passes into these energies. Stiff modes rule the phonons' mean energy, so the Huang–Rhys factor is a lower bound. The hole is taken from its band's edge, though by this method it first traps itself in this crystal, by 0.78 eV, which would lower the zero-phonon line by as much. In our tests in GaN, this method's emission peaks were 0.15 to 0.9 eV too low.", "At a charge of −1 the extra electrons spread widely from each of the search's usual starting structures that settled in PBEsol, whose conduction band lies too low. So four distorted starting structures were relaxed again at a k-point where that band lies 0.16 eV higher. The lowest structure that kept those electrons localised was relaxed in r²SCAN at the usual k-point, and kept them there too.", "By this method an electron also traps itself in the perfect crystal, by 0.18 eV, so no more than the rest of its depth binds it to the defect.", "Cl₂ and O₂ are taken as no richer than at 1000 K and 1 bar, and all else is at 0 K. With the Fermi level less than 0.10 eV above the valence-band top its energy is below zero, so it would form until it had pushed the Fermi level back. The supercell's shape and volume were held, and the strain around this Cl reaches its images, so the formation energies may be too high or too low.", "The charge 0 is stable by only 0.07 eV, which is within this method's error, so it may not be stable at all. Only the nearest neighbours are listed, so longer bonds may be left out. In such a compound of Ta, HSE06's gap may be too wide as well as too narrow, and the levels' depths err with it. The edges' error also passes into the formation energies of charged states, and of those with a shallow or localised carrier."]}, "run_times": {"this_property": ["Our DFT code, r²SCAN single point (18 atoms, 36 k-points): 17 s on 4 vCPUs (Intel Xeon).", "Our DFT code, HSE06 single point with band energies (18 atoms, 36 k-points, bands at 3 k-points): 93 s on 16 vCPUs (Intel Xeon).", "Our DFT code, r²SCAN single point with band energies (18 atoms, 100 k-points, bands at 4 k-points): 64 s on 4 vCPUs (Intel Xeon).", "Our DFT code, r²SCAN DFPT Γ-point phonons, permittivity and Born charges with their ground state (18 atoms, 72 k-points, further k-points of its own for the field's response): 71 s on 16 vCPUs (AMD EPYC).", "pydefect, finite-size charge corrections, 17 runs: 2 to 4 s each on 4 vCPUs, summing to 37 s.", "Our DFT code, r²SCAN single point, 5 runs (72 atoms, 1 k-point): from 39 s to 92 s (spin-polarised) on 4 vCPUs (Intel Xeon), summing to 4.7 min.", "Our DFT code, r²SCAN single point with band energies (18 atoms, 100 k-points, bands at 14 k-points): 44 s on 4 vCPUs (Intel Xeon).", "Its runs, timed or not, include those on the perfect crystal, and any on an element, but not those behind its hull of competing phases."]}}